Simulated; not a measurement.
{"material": "amorphous SiO₂/largely crystalline HfO₂ with an oxide layer of 75% Lu and 25% Pm", "family": "dipole layers between amorphous silica and largely crystalline hafnia", "design": {"dopant": "Pm", "codopant": "Lu", "share": 75}, "added_cations_1e14_per_cm2": {"Lu": 5.44, "Pm": 1.81}, "method": "Learned potentials made this structure. NEP89 quenched the two films, and PET-MAD relaxed them, and then, with every mass set to 25 u, melted the middle of the stack at 5000 K, held it at 3200 K for 4.5 ps, cooled it to 1400 K in 9 ps and then to 100 K, and relaxed it. r²SCAN in our DFT code at 500 eV (PAW, Γ point, dipole correction) then relaxed it for up to 12 steps, towards 0.12 eV/Å. Atoms tagged 0 stayed where the potentials put them, and those tagged 2 moved as one body. The undoped stacks' and crystalline oxides' values were calculated beforehand in our DFT code, with the same PAW files. A threshold shift is the vacuum step of a blank, which is the same stack with a layer of HfO₂, less this stack's. The learned potential is poor for open 4f shells, so it melted La in place of Pm, and only the DFT relaxation tells the two apart. There Pm is trivalent, with its 4f electrons held in the core, so their levels are left out of the gap.", "check_against_measurements": "This method missed its check: for six elements, differences between mean shifts were 0.32 V off, where 0.25 was allowed and predicting no change gives 0.44. That supports a large change's direction, and not its size. The other quantities are unchecked. No measured shift was compared for Lu. No measured shift was compared for Pm.", "limits": "There is no silicon channel, gate metal or fixed charge, and the layer was put at the interface by hand. The potentials have no explicit long-range electrostatics. PET-MAD's energies favour large dipoles more than r²SCAN's do, so it probably exaggerates differences between layers. The slab's free faces can set its gap. The melt's height is fixed by an assumed volume for each oxide, which the added thickness mostly repeats.", "note": "This is one small glass. Its step scatters from glass to glass by 0.6 to 1.2 V, depending on the layer, so only the mean of many is a prediction. A state's shares are as our DFT code divides it among the atoms, and another division would give other shares.", "caution": "Some of these results are doubtful; see the notes after them.", "zero_of_the_shifts": "The blank only adds HfO₂ to HfO₂, which should shift nothing, yet its vacuum step lies 0.26 ± 0.05 V from that of the stack with no layer, for an unknown cause. So the zero of these shifts is unsure by about that much, and those from the blank were mostly more negative than the measured ones.", "threshold_shift_of_all_cells_V": {"mean": -0.288, "standard_error": 0.068, "cells": 128, "mean_from_the_stack_with_no_layer": -0.024}, "r2SCAN": {"vacuum_step_hafnia_less_silica_eV": -1.01, "slab_gap_eV": 4.186, "highest_filled_state_shares": {"O": 0.85, "Si": 0.01, "Hf": 0.01, "Lu": 0.11, "Pm": 0.02}, "lowest_empty_state_shares": {"O": 0.39, "Si": 0.0, "Hf": 0.6, "Lu": 0.0, "Pm": 0.0}, "threshold_shift_V": -0.886, "largest_force_left_eV_per_angstrom": 1.227, "dopants": {"Lu": {"effective_coordination_number": 5.59, "oxygen_bond_angstrom": 2.238, "share_of_its_oxygens_on_Si": 0.48, "share_of_its_oxygens_on_Hf": 0.52}, "Pm": {"effective_coordination_number": 6.44, "oxygen_bond_angstrom": 2.443, "share_of_its_oxygens_on_Si": 0.57, "share_of_its_oxygens_on_Hf": 0.43}}, "Si_O_Si_bridges": 41, "oxygens_on_one_Si": 14, "O_O_bonds": 0}, "structure_from_the_learned_potentials": {"cell_angstrom": [10.5, 10.5, 29.0], "elements": "O O O O Si Si O Si Si Si Si O O Si O O O O Si O O O Si O O O Si Si O Si Si Si Si O O O O Si O O O Si O Si O O O O Si O O O O O O Si Si O Si O O O O O Si O O O O Si O O Hf O O O O O O O O O O O O O O Hf O Hf O Hf O O Hf O O O O O Hf Hf O Hf O O O O O Hf O Hf Hf Hf O Hf O Hf O Hf O O O O O O Hf Hf Hf O Hf O O O Hf Hf Hf O O O O Hf Hf O Lu O Pm O O Lu O Lu O Lu Lu O O O O O O Lu Pm O", "tags": "11100110101111110100100100100100010101110111101110000011010011101010010111211112112221122211221212112121222222211222121212121112221211212112111211111111111111111111", "positions_angstrom": [[1.618, 3.435, 10.722], [6.939, 8.833, 11.977], [8.498, 5.65, 16.005], [1.158, 9.436, 7.196], [10.282, 9.322, 8.002], [2.579, 6.565, 11.448], [0.549, 0.278, 17.791], [3.871, 9.848, 6.51], [1.71, 1.84, 10.863], [7.702, 5.45, 6.461], [3.486, 0.368, 9.275], [9.482, 0.658, 14.656], [1.168, 5.942, 10.825], [6.849, 7.219, 12.162], [2.09, 7.544, 12.614], [6.348, 6.822, 13.622], [6.388, 6.367, 6.262], [0.212, 1.329, 11.19], [8.786, 3.986, 8.854], [4.925, 8.612, 6.34], [10.305, 4.458, 9.062], [4.45, 1.598, 8.831], [5.206, 7.167, 7.023], [8.265, 0.391, 11.256], [5.641, 7.363, 8.588], [8.546, 9.056, 5.422], [10.484, 10.124, 13.953], [4.771, 2.083, 7.318], [7.656, 3.997, 5.727], [1.199, 4.701, 9.784], [1.164, 9.407, 5.584], [3.706, 4.853, 7.918], [9.131, 0.048, 5.825], [4.755, 5.023, 9.168], [3.899, 6.18, 6.982], [8.138, 3.888, 10.321], [9.299, 10.493, 7.454], [8.169, 4.725, 11.739], [5.65, 0.76, 11.881], [0.083, 8.723, 14.744], [9.624, 7.906, 7.541], [9.836, 10.465, 11.019], [9.427, 4.39, 12.676], [7.015, 10.436, 12.215], [3.843, 10.058, 10.625], [0.422, 7.996, 5.176], [2.05, 1.089, 9.472], [5.71, 6.582, 11.16], [4.904, 6.543, 9.784], [3.931, 3.467, 7.086], [6.352, 2.299, 7.186], [4.395, 0.877, 6.275], [0.125, 0.099, 5.118], [2.744, 9.601, 5.325], [7.112, 0.27, 13.839], [7.989, 0.586, 15.24], [9.46, 7.758, 5.906], [10.217, 9.691, 12.41], [7.792, 2.586, 6.532], [8.871, 6.288, 5.685], [3.439, 7.14, 10.183], [6.906, 4.205, 12.628], [8.151, 6.384, 11.617], [8.246, 1.367, 5.543], [4.071, 0.334, 12.046], [8.867, 2.793, 7.743], [2.921, 1.536, 11.942], [2.251, 5.004, 8.617], [7.91, 5.144, 8.067], [4.445, 7.385, 16.767], [3.472, 9.816, 8.098], [10.223, 9.613, 9.656], [1.947, 2.871, 18.814], [5.707, 8.32, 17.258], [1.518, 9.412, 23.879], [2.59, 9.662, 16.446], [5.795, 0.66, 17.936], [5.924, 3.976, 15.056], [5.828, 6.053, 19.48], [6.761, 5.914, 23.882], [0.456, 9.395, 19.999], [8.387, 0.612, 18.299], [1.833, 7.662, 22.062], [9.576, 9.417, 23.829], [9.572, 5.921, 23.837], [0.383, 2.278, 19.948], [3.288, 2.525, 20.302], [5.613, 0.664, 23.45], [4.363, 4.171, 21.869], [8.205, 5.918, 22.36], [3.291, 4.566, 14.78], [4.487, 7.564, 19.803], [4.363, 0.664, 21.864], [7.089, 4.166, 22.066], [7.167, 2.291, 18.39], [7.088, 0.666, 22.066], [3.376, 5.895, 20.284], [4.319, 5.924, 23.827], [0.414, 7.778, 18.057], [5.955, 3.838, 17.866], [5.617, 4.166, 23.454], [4.504, 0.684, 19.673], [7.087, 7.666, 22.068], [4.716, 4.265, 19.714], [1.836, 0.664, 22.062], [9.615, 0.666, 21.876], [9.575, 2.416, 23.831], [6.762, 9.416, 23.882], [1.834, 4.168, 22.056], [2.951, 9.414, 22.346], [4.32, 9.417, 23.819], [9.857, 0.57, 19.675], [1.856, 1.021, 16.207], [0.37, 0.664, 23.457], [9.614, 4.168, 21.877], [5.613, 7.665, 23.454], [8.826, 5.92, 20.161], [0.371, 4.165, 23.458], [3.466, 4.055, 18.16], [0.368, 7.663, 23.46], [8.267, 7.707, 18.071], [1.517, 5.911, 23.88], [8.395, 9.356, 20.129], [1.518, 2.418, 23.873], [0.702, 6.114, 15.578], [2.916, 0.9, 18.396], [4.351, 3.805, 16.215], [2.954, 5.916, 22.349], [8.203, 9.416, 22.358], [4.32, 2.416, 23.818], [9.612, 4.041, 19.821], [6.762, 2.415, 23.878], [3.153, 9.341, 20.112], [3.742, 1.772, 15.865], [8.205, 2.415, 22.356], [9.625, 7.77, 19.671], [2.952, 2.417, 22.344], [5.734, 2.357, 19.877], [8.357, 2.38, 20.185], [9.616, 7.663, 21.876], [0.719, 4.572, 18.817], [1.855, 9.284, 18.427], [7.127, 9.469, 18.314], [4.362, 7.664, 21.866], [8.084, 3.913, 14.563], [3.921, 10.004, 13.418], [5.058, 10.277, 15.623], [1.359, 2.82, 16.905], [5.679, 9.349, 19.766], [10.418, 4.484, 16.709], [1.428, 0.308, 14.279], [7.032, 5.721, 17.615], [10.185, 3.523, 14.934], [5.07, 5.129, 13.414], [9.729, 7.491, 16.221], [5.004, 5.893, 16.706], [4.062, 7.92, 15.309], [3.323, 5.326, 12.164], [7.572, 1.994, 15.889], [3.382, 7.66, 18.021], [7.569, 9.809, 16.144], [2.366, 8.65, 14.329], [1.124, 4.818, 13.636], [8.576, 3.909, 18.074]]}, "structure_after_r2SCAN": {"cell_angstrom": [10.5, 10.5, 29.0], "elements": "O O O O Si Si O Si Si Si Si O O Si O O O O Si O O O Si O O O Si Si O Si Si Si Si O O O O Si O O O Si O Si O O O O Si O O O O O O Si Si O Si O O O O O Si O O O O Si O O Hf O O O O O O O O O O O O O O Hf O Hf O Hf O O Hf O O O O O Hf Hf O Hf O O O O O Hf O Hf Hf Hf O Hf O Hf O Hf O O O O O O Hf Hf Hf O Hf O O O Hf Hf Hf O O O O Hf Hf O Lu O Pm O O Lu O Lu O Lu Lu O O O O O O Lu Pm O", "tags": "11100110101111110100100100100100010101110111101110000011010011101010010111211112112221122211221212112121222222211222121212121112221211212112111211111111111111111111", "positions_angstrom": [[1.726, 3.331, 10.776], [6.877, 8.785, 11.517], [8.821, 4.946, 15.626], [1.158, 9.436, 7.196], [10.282, 9.322, 8.002], [2.489, 6.76, 11.356], [0.95, -0.518, 17.47], [3.871, 9.848, 6.51], [1.78, 1.698, 10.946], [7.702, 5.45, 6.461], [3.552, 0.338, 9.281], [9.791, 0.025, 14.692], [1.227, 5.819, 10.861], [6.953, 7.212, 11.978], [1.926, 8.028, 12.049], [6.586, 6.992, 13.51], [6.388, 6.367, 6.262], [0.299, 1.193, 11.32], [8.786, 3.986, 8.854], [4.925, 8.612, 6.34], [10.334, 4.372, 9.095], [4.45, 1.598, 8.831], [5.206, 7.167, 7.023], [8.319, 0.373, 11.133], [5.641, 7.363, 8.588], [8.546, 9.056, 5.422], [10.697, 9.552, 13.763], [4.771, 2.083, 7.318], [7.656, 3.997, 5.727], [1.233, 4.606, 9.801], [1.164, 9.407, 5.584], [3.706, 4.853, 7.918], [9.131, 0.048, 5.825], [4.799, 4.968, 9.122], [3.899, 6.18, 6.982], [8.142, 3.9, 10.303], [9.299, 10.493, 7.454], [8.35, 4.817, 11.65], [5.742, 0.784, 11.918], [0.308, 8.076, 14.402], [9.624, 7.906, 7.541], [9.88, 10.368, 11.002], [9.642, 4.354, 12.476], [7.075, 10.319, 12.016], [4.064, 9.982, 10.548], [0.422, 7.996, 5.176], [2.087, 0.976, 9.555], [5.779, 6.412, 11.135], [4.96, 6.472, 9.766], [3.931, 3.467, 7.086], [6.352, 2.299, 7.186], [4.395, 0.877, 6.275], [0.125, 0.099, 5.118], [2.744, 9.601, 5.325], [7.34, -0.135, 13.649], [8.224, 0.023, 15.076], [9.46, 7.758, 5.906], [10.115, 9.398, 12.273], [7.792, 2.586, 6.532], [8.871, 6.288, 5.685], [3.488, 7.034, 10.113], [7.119, 4.357, 12.588], [8.314, 6.455, 11.467], [8.246, 1.367, 5.543], [4.203, 0.124, 12.037], [8.867, 2.793, 7.743], [2.993, 1.312, 12.005], [2.251, 5.004, 8.617], [7.91, 5.144, 8.067], [4.728, 6.66, 16.441], [3.472, 9.816, 8.098], [10.284, 9.597, 9.622], [2.298, 2.164, 18.42], [5.903, 7.704, 16.864], [1.922, 8.624, 23.48], [2.969, 8.883, 16.09], [6.116, -0.074, 17.595], [6.216, 3.396, 14.688], [6.18, 5.316, 19.092], [7.165, 5.126, 23.482], [0.801, 8.566, 19.626], [8.747, -0.163, 17.916], [2.237, 6.874, 21.663], [9.98, 8.629, 23.43], [9.977, 5.134, 23.437], [0.738, 1.507, 19.518], [3.623, 1.794, 19.903], [6.018, -0.123, 23.051], [4.767, 3.384, 21.47], [8.609, 5.13, 21.961], [3.527, 3.858, 14.485], [4.843, 6.808, 19.424], [4.767, -0.123, 21.465], [7.493, 3.379, 21.667], [7.485, 1.526, 17.947], [7.492, -0.122, 21.666], [3.74, 5.118, 19.891], [4.723, 5.136, 23.428], [0.72, 6.97, 17.654], [6.279, 3.1, 17.511], [6.021, 3.378, 23.054], [4.846, -0.051, 19.263], [7.491, 6.878, 21.669], [5.068, 3.503, 19.308], [2.24, -0.123, 21.663], [10.019, -0.122, 21.476], [9.979, 1.628, 23.432], [7.166, 8.628, 23.483], [2.238, 3.38, 21.657], [3.355, 8.626, 21.947], [4.724, 8.629, 23.42], [10.232, -0.224, 19.261], [2.325, 0.285, 15.899], [0.775, -0.124, 23.058], [10.018, 3.38, 21.478], [6.017, 6.877, 23.055], [9.157, 5.137, 19.756], [0.775, 3.377, 23.058], [3.821, 3.314, 17.742], [0.772, 6.875, 23.061], [8.559, 6.956, 17.681], [1.921, 5.123, 23.481], [8.756, 8.589, 19.733], [1.922, 1.63, 23.474], [0.995, 5.453, 15.173], [3.319, 0.251, 17.968], [4.681, 3.015, 15.799], [3.358, 5.128, 21.949], [8.607, 8.628, 21.959], [4.724, 1.629, 23.419], [9.956, 3.253, 19.422], [7.166, 1.628, 23.478], [3.501, 8.575, 19.688], [4.204, 1.001, 15.462], [8.609, 1.628, 21.957], [9.941, 6.99, 19.278], [3.356, 1.629, 21.945], [6.086, 1.609, 19.506], [8.709, 1.617, 19.778], [10.02, 6.875, 21.477], [1.053, 3.83, 18.434], [2.163, 8.42, 18.049], [7.445, 8.723, 17.939], [4.767, 6.876, 21.467], [8.337, 3.364, 14.157], [4.185, 9.522, 13.228], [5.41, 9.45, 15.269], [1.681, 2.058, 16.505], [6.032, 8.578, 19.389], [10.756, 3.724, 16.288], [1.691, -0.368, 14.033], [7.394, 4.925, 17.294], [10.487, 2.882, 14.457], [5.254, 5.169, 13.555], [10.005, 6.784, 15.848], [5.388, 5.228, 16.288], [4.249, 7.045, 14.956], [3.247, 5.843, 12.523], [7.78, 1.391, 15.802], [3.67, 6.826, 17.67], [7.754, 9.151, 15.82], [2.579, 7.976, 14.004], [1.409, 4.262, 13.307], [8.913, 3.201, 17.676]]}, "notes_on_the_results": {"known_limit": "Where our DFT code holds a lanthanide's 4f shell in the core, it uses pslibrary's PAW files with an added f projector. That projector was set by agreement with VASP, so a repeat in VASP isn't wholly independent. "}, "run_times": ["melt and quench of 2 cells with the learned potential PET-MAD, 64 runs (164 atoms): 2,552 to 5,030 s each on 4 vCPUs (AMD EPYC, Intel Xeon).", "r²SCAN relaxation in our DFT code, 128 runs (164 atoms): 147 to 1,136 s each on 16 vCPUs (AMD EPYC, Intel Xeon).", "HSE06 single point in our DFT code, 4 runs (164 atoms): 464 to 1,301 s each on 16 vCPUs (AMD EPYC, Intel Xeon)."]}